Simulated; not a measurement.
{"material": "amorphous SiO₂/largely crystalline HfO₂ with an oxide layer of 75% B and 25% Ti", "family": "dipole layers between amorphous silica and largely crystalline hafnia", "design": {"dopant": "B", "codopant": "Ti", "share": 25}, "added_cations_1e14_per_cm2": {"B": 5.44, "Ti": 1.81}, "method": "Learned potentials made this structure. NEP89 quenched the two films, and PET-MAD relaxed them, and then, with every mass set to 25 u, melted the middle of the stack at 5000 K, held it at 3200 K for 4.5 ps, cooled it to 1400 K in 9 ps and then to 100 K, and relaxed it. r²SCAN at 500 eV (PAW, Γ point, dipole correction) then relaxed it for up to 12 steps, towards 0.12 eV/Å. Atoms tagged 0 stayed where the potentials put them, and those tagged 2 moved as one body. The undoped stacks' and crystalline oxides' values were calculated beforehand in the DFT code, with the same PAW files. A threshold shift is the vacuum step of a blank, which is the same stack with a layer of HfO₂, less this stack's.", "check_against_measurements": "This method missed its check: for six elements, differences between mean shifts were 0.32 V off, where 0.25 was allowed and predicting no change gives 0.44. That supports a large change's direction, and not its size. The other quantities are unchecked. No measured shift was compared for B. Measured with Ti alone, in other stacks: about +0.25 V for 1 nm of its oxide (Maeng et al., Applied Physics Letters 96, 082905, 2010).", "limits": "There is no silicon channel, gate metal or fixed charge, and the layer was put at the interface by hand. The potentials have no explicit long-range electrostatics. PET-MAD's energies favour large dipoles more than r²SCAN's do, so it probably exaggerates differences between layers. The slab's free faces can set its gap. The melt's height is fixed by an assumed volume for each oxide, which the added thickness mostly repeats.", "note": "This is one small glass. Its step scatters from glass to glass by 0.6 to 1.2 V, depending on the layer, so only the mean of many is a prediction. A state's shares are as the DFT code divides it among the atoms, and another division would give other shares.", "zero_of_the_shifts": "The blank only adds HfO₂ to HfO₂, which should shift nothing, yet its vacuum step lies 0.26 ± 0.05 V from that of the stack with no layer, for an unknown cause. So the zero of these shifts is unsure by about that much, and those from the blank were mostly more negative than the measured ones. This layer's mean shift is negative from the blank and positive from the stack with no layer, so the calculation doesn't show which way it moves a threshold.", "threshold_shift_of_all_cells_V": {"mean": -0.088, "standard_error": 0.072, "cells": 128, "mean_from_the_stack_with_no_layer": 0.177}, "r2SCAN": {"vacuum_step_hafnia_less_silica_eV": -1.48, "slab_gap_eV": 3.69, "highest_filled_state_shares": {"Si": 0.02, "O": 0.95, "Hf": 0.02, "B": 0.0, "Ti": 0.01}, "lowest_empty_state_shares": {"Si": 0.0, "O": 0.19, "Hf": 0.04, "B": 0.01, "Ti": 0.75}, "threshold_shift_V": -0.386, "largest_force_left_eV_per_angstrom": 0.086, "dopants": {"B": {"effective_coordination_number": 3.27, "oxygen_bond_angstrom": 1.407, "share_of_its_oxygens_on_Si": 0.5, "share_of_its_oxygens_on_Hf": 0.5}, "Ti": {"effective_coordination_number": 3.8, "oxygen_bond_angstrom": 1.852, "share_of_its_oxygens_on_Si": 0.33, "share_of_its_oxygens_on_Hf": 0.56}}, "Si_O_Si_bridges": 39, "oxygens_on_one_Si": 18, "O_O_bonds": 0}, "structure_from_the_learned_potentials": {"cell_angstrom": [10.5, 10.5, 29.0], "elements": "Si O O O O Si O Si O O O O O O O O Si O O O O Si Si O Si Si Si Si O O O O O O O O O Si O O O Si Si O O O Si O Si Si Si Si O O Si O O O O O O O Si Si O O Si Si O Si O O O O O O O Hf O O O O O O Hf Hf Hf Hf Hf Hf Hf O O Hf Hf Hf Hf Hf Hf Hf Hf Hf Hf O O O O O Hf O O O Hf O O Hf O O O O O O O O O O O O O Hf O O Hf O O O O O Hf O O O O O O O B B O B O O Ti O O B O O O B B Ti O O O", "tags": "000001100110010111111111100010001000000110111110011101001001010011111110221112121112121112222121111112212212211121221112221222122211222211122112111111111111111111111", "positions_angstrom": [[9.438, 1.567, 7.537], [3.667, 6.087, 7.696], [10.252, 8.343, 5.916], [7.912, 2.169, 7.69], [0.241, 3.894, 8.818], [8.972, 0.726, 12.312], [8.457, 0.205, 15.512], [0.986, 3.529, 7.445], [6.335, 0.138, 7.451], [7.095, 5.579, 11.559], [5.438, 10.331, 11.205], [3.45, 8.221, 9.22], [4.907, 9.695, 5.56], [1.63, 1.998, 10.93], [9.073, 8.654, 8.416], [1.942, 1.386, 13.695], [0.247, 7.03, 11.894], [7.694, 1.093, 11.398], [0.568, 5.657, 11.014], [5.619, 9.794, 13.822], [3.478, 9.092, 12.334], [6.416, 6.901, 10.876], [9.417, 0.762, 16.675], [1.628, 6.625, 15.56], [10.11, 4.955, 9.89], [6.342, 1.71, 7.807], [2.511, 9.424, 8.63], [1.383, 8.343, 6.12], [8.927, 9.859, 13.158], [2.467, 2.821, 7.567], [5.47, 8.047, 7.5], [5.261, 2.635, 6.99], [9.24, 1.939, 13.351], [9.355, 0.16, 6.756], [1.267, 4.969, 6.771], [10.402, 2.577, 6.681], [9.43, 6.233, 9.157], [3.481, 10.419, 5.971], [10.253, 1.352, 8.931], [1.728, 10.249, 9.737], [5.391, 6.502, 9.68], [2.72, 5.62, 6.45], [5.303, 9.263, 15.342], [8.892, 4.192, 10.695], [5.995, 1.778, 9.442], [5.695, 7.788, 12.019], [1.88, 2.49, 12.47], [7.583, 8.795, 6.171], [6.082, 9.27, 6.636], [6.131, 1.295, 11.003], [5.08, 9.261, 12.362], [9.079, 7.711, 9.68], [2.229, 6.995, 5.686], [10.199, 0.418, 11.33], [9.071, 9.065, 6.827], [2.196, 9.582, 5.401], [3.909, 9.962, 15.814], [1.453, 8.596, 7.726], [3.56, 4.339, 5.783], [7.591, 7.814, 10.282], [3.37, 10.364, 7.612], [10.162, 8.1, 10.8], [4.518, 7.212, 8.509], [3.714, 2.834, 6.47], [4.623, 2.702, 14.35], [8.519, 4.426, 13.031], [8.772, 9.336, 14.672], [9.781, 3.442, 13.573], [3.325, 3.217, 12.456], [0.69, 0.907, 10.184], [5.487, 2.304, 12.109], [3.457, 1.497, 5.54], [0.3, 9.773, 21.572], [3.805, 1.999, 21.78], [7.765, 4.343, 18.574], [4.707, 7.709, 15.07], [6.069, 0.971, 18.287], [7.304, 0.527, 23.161], [2.118, 9.057, 14.26], [7.299, 9.772, 21.574], [7.644, 8.198, 14.559], [2.61, 3.009, 19.368], [3.447, 0.084, 18.808], [5.551, 6.934, 23.592], [7.255, 6.051, 19.617], [3.803, 0.525, 23.16], [7.462, 2.261, 19.092], [10.15, 10.211, 19.629], [2.142, 0.354, 15.398], [2.052, 8.364, 22.057], [9.052, 3.117, 22.076], [9.05, 4.491, 23.546], [2.053, 1.677, 23.596], [6.933, 9.418, 18.504], [5.552, 8.364, 22.056], [0.408, 6.879, 19.454], [3.692, 3.711, 15.841], [4.26, 1.823, 18.555], [0.164, 5.415, 16.253], [3.78, 4.795, 19.433], [3.608, 8.756, 19.219], [7.301, 5.783, 23.171], [3.801, 5.784, 23.171], [5.547, 8.784, 19.809], [9.051, 6.932, 23.592], [5.55, 9.738, 23.524], [4.486, 3.824, 17.657], [2.05, 4.491, 23.545], [5.553, 3.115, 22.077], [6.271, 9.333, 16.622], [8.679, 1.927, 17.471], [3.518, 7.688, 17.576], [0.301, 5.783, 23.17], [4.174, 5.494, 15.243], [3.8, 4.523, 21.592], [0.303, 0.527, 23.16], [8.282, 0.35, 19.49], [7.441, 7.518, 18.402], [0.418, 1.303, 16.27], [0.301, 4.525, 21.59], [5.551, 4.492, 23.545], [7.302, 4.525, 21.59], [2.138, 5.845, 19.373], [0.302, 2.002, 21.781], [9.055, 9.736, 23.525], [2.05, 6.933, 23.59], [5.506, 2.944, 19.903], [3.802, 7.247, 21.775], [0.301, 7.246, 21.773], [9.052, 8.362, 22.057], [5.308, 5.972, 19.702], [1.832, 4.118, 16.474], [2.054, 3.116, 22.076], [9.053, 1.676, 23.598], [7.301, 7.246, 21.774], [7.304, 2.001, 21.782], [10.086, 3.915, 15.055], [9.181, 3.131, 19.945], [1.16, 2.664, 17.864], [5.555, 1.676, 23.599], [2.053, 9.738, 23.525], [10.295, 4.285, 18.063], [9.421, 8.321, 19.981], [3.797, 9.772, 21.572], [8.845, 6.065, 15.738], [0.088, 7.425, 17.542], [5.144, 6.358, 14.885], [4.51, 2.726, 12.991], [1.466, 9.241, 16.69], [9.198, 4.321, 19.086], [9.326, 5.618, 19.764], [0.683, 3.548, 12.765], [8.123, 6.457, 14.215], [6.329, 5.972, 14.412], [0.77, 1.136, 19.006], [8.156, 4.72, 11.722], [10.039, 8.677, 15.442], [9.625, 6.786, 13.032], [2.949, 1.831, 16.794], [0.087, 8.717, 16.756], [2.393, 8.601, 12.998], [2.735, 7.921, 15.943], [1.73, 8.475, 19.94], [9.748, 9.806, 17.552], [1.645, 7.627, 12.418]]}, "structure_after_r2SCAN": {"cell_angstrom": [10.5, 10.5, 29.0], "elements": "Si O O O O Si O Si O O O O O O O O Si O O O O Si Si O Si Si Si Si O O O O O O O O O Si O O O Si Si O O O Si O Si Si Si Si O O Si O O O O O O O Si Si O O Si Si O Si O O O O O O O Hf O O O O O O Hf Hf Hf Hf Hf Hf Hf O O Hf Hf Hf Hf Hf Hf Hf Hf Hf Hf O O O O O Hf O O O Hf O O Hf O O O O O O O O O O O O O Hf O O Hf O O O O O Hf O O O O O O O B B O B O O Ti O O B O O O B B Ti O O O", "tags": "000001100110010111111111100010001000000110111110011101001001010011111110221112121112121112222121111112212212211121221112221222122211222211122112111111111111111111111", "positions_angstrom": [[9.438, 1.567, 7.537], [3.667, 6.087, 7.696], [10.252, 8.343, 5.916], [7.912, 2.169, 7.69], [0.241, 3.894, 8.818], [8.852, 0.567, 12.187], [8.223, -0.047, 15.25], [0.986, 3.529, 7.445], [6.335, 0.138, 7.451], [7.067, 5.58, 11.561], [5.297, 10.3, 11.109], [3.45, 8.221, 9.22], [4.907, 9.695, 5.56], [1.591, 1.983, 10.892], [9.073, 8.654, 8.416], [1.846, 1.272, 13.598], [0.177, 6.884, 11.87], [7.584, 1.002, 11.297], [0.505, 5.521, 11.004], [5.428, 9.726, 13.719], [3.34, 9.007, 12.172], [6.392, 6.887, 10.831], [9.174, 0.519, 16.409], [1.359, 6.429, 15.286], [10.046, 4.913, 9.853], [6.342, 1.71, 7.807], [2.511, 9.424, 8.63], [1.383, 8.343, 6.12], [8.758, 9.638, 12.912], [2.467, 2.821, 7.567], [5.47, 8.047, 7.5], [5.261, 2.635, 6.99], [9.102, 1.72, 13.289], [9.355, 0.16, 6.756], [1.267, 4.969, 6.771], [10.402, 2.577, 6.681], [9.43, 6.233, 9.157], [3.481, 10.419, 5.971], [10.253, 1.352, 8.931], [1.722, 10.228, 9.743], [5.4, 6.451, 9.631], [2.72, 5.62, 6.45], [5.093, 9.112, 15.2], [8.776, 4.152, 10.57], [5.928, 1.789, 9.406], [5.602, 7.76, 11.925], [1.776, 2.432, 12.443], [7.583, 8.795, 6.171], [6.082, 9.27, 6.636], [6.022, 1.247, 10.935], [4.936, 9.208, 12.242], [9.07, 7.704, 9.678], [2.229, 6.995, 5.686], [10.145, 0.36, 11.272], [9.071, 9.065, 6.827], [2.196, 9.582, 5.401], [3.719, 9.8, 15.728], [1.453, 8.596, 7.726], [3.56, 4.339, 5.783], [7.574, 7.804, 10.266], [3.37, 10.364, 7.612], [10.148, 8.031, 10.822], [4.518, 7.212, 8.509], [3.714, 2.834, 6.47], [4.582, 2.565, 14.284], [8.36, 4.207, 12.909], [8.57, 9.093, 14.416], [9.597, 3.232, 13.497], [3.197, 3.208, 12.52], [0.669, 0.872, 10.167], [5.341, 2.274, 11.994], [3.457, 1.497, 5.54], [0.013, 9.48, 21.276], [3.517, 1.706, 21.484], [7.502, 4.084, 18.28], [4.492, 7.576, 14.845], [5.802, 0.696, 18.077], [7.016, 0.234, 22.864], [1.981, 8.92, 14.092], [7.012, 9.48, 21.277], [7.428, 7.979, 14.291], [2.339, 2.773, 19.125], [3.137, -0.125, 18.588], [5.264, 6.64, 23.295], [6.944, 5.764, 19.339], [3.515, 0.232, 22.863], [7.204, 2.014, 18.79], [9.931, 9.964, 19.341], [1.943, 0.157, 15.258], [1.764, 8.071, 21.76], [8.765, 2.824, 21.78], [8.763, 4.198, 23.249], [1.766, 1.384, 23.3], [6.726, 9.15, 18.336], [5.265, 8.07, 21.76], [0.097, 6.594, 19.211], [3.458, 3.568, 15.63], [4.001, 1.579, 18.302], [-0.088, 5.249, 16.054], [3.493, 4.57, 19.17], [3.316, 8.545, 18.963], [7.014, 5.49, 22.874], [3.514, 5.491, 22.874], [5.251, 8.533, 19.539], [8.764, 6.639, 23.295], [5.263, 9.445, 23.227], [4.246, 3.628, 17.425], [1.762, 4.198, 23.249], [5.266, 2.822, 21.781], [6.096, 9.098, 16.446], [8.41, 1.677, 17.19], [3.275, 7.42, 17.349], [0.014, 5.49, 22.873], [3.902, 5.394, 15.1], [3.512, 4.23, 21.295], [0.015, 0.234, 22.863], [8.073, 0.134, 19.255], [7.146, 7.237, 18.15], [0.173, 1.07, 16.025], [0.013, 4.232, 21.293], [5.264, 4.199, 23.248], [7.015, 4.232, 21.294], [1.841, 5.604, 19.136], [0.015, 1.709, 21.484], [8.767, 9.443, 23.228], [1.763, 6.64, 23.293], [5.231, 2.702, 19.631], [3.515, 6.954, 21.478], [0.013, 6.953, 21.476], [8.765, 8.069, 21.76], [5.007, 5.742, 19.5], [1.589, 3.958, 16.272], [1.766, 2.823, 21.78], [8.765, 1.382, 23.302], [7.014, 6.953, 21.477], [7.016, 1.708, 21.485], [9.802, 3.665, 15.0], [8.914, 2.881, 19.666], [0.891, 2.475, 17.616], [5.267, 1.383, 23.302], [1.766, 9.445, 23.228], [10.043, 4.118, 17.863], [9.119, 8.081, 19.683], [3.51, 9.479, 21.275], [8.576, 5.862, 15.535], [-0.171, 7.192, 17.297], [4.906, 6.214, 14.704], [4.415, 2.656, 12.942], [1.245, 8.992, 16.489], [8.916, 4.09, 18.846], [9.001, 5.367, 19.564], [0.521, 3.418, 12.742], [7.884, 6.226, 13.997], [6.07, 5.786, 14.229], [0.493, 0.926, 18.718], [8.063, 4.63, 11.626], [9.841, 8.456, 15.189], [9.516, 6.59, 12.951], [2.701, 1.663, 16.581], [-0.138, 8.488, 16.512], [2.297, 8.459, 12.846], [2.515, 7.666, 15.717], [1.426, 8.218, 19.647], [9.51, 9.568, 17.291], [1.624, 7.396, 12.349]]}, "run_times": ["melt and quench of 2 cells with the learned potential PET-MAD, 64 runs (165 atoms): 2,406 to 5,073 s each on 4 vCPUs (AMD EPYC, Intel Xeon).", "r²SCAN relaxation, 128 runs (165 atoms): 118 to 1,093 s each on 16 vCPUs (AMD EPYC, Intel Xeon).", "HSE06 single point, 4 runs (165 atoms): 463 to 652 s each on 16 vCPUs (AMD EPYC, Intel Xeon)."]}